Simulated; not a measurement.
{"formula": "CaAuZn2Sn", "space_group": "I4mm", "property": "relaxed structure and formation energy", "method": {"name": "r²SCAN", "program": "our DFT code", "known_error": "On alloys and other crystals with few anions or none in our tests, it missed measured formation enthalpies by 0.05 eV per atom and volumes by 1.5% on average. Its competing phases and elements may have used any of our builds. Put on one zero, their energies agreed within 0.13 meV per atom in nine of ten, but about one magnetic run in fifty ended in another state."}, "notes": ["The values with spin–orbit coupling rest on a further run, with no atom moved. All the others leave it out. In our tests on six compounds, our DFT code and VASP differed by 0.01 eV per atom on average in the coupling's effect on the formation energy.", "The hull is built from a list of measured and predicted phases of these elements, in the same method. Most of those were relaxed by a learned potential and then loosely by DFT, which in a few left the potential's cell as it was.", "In our tests the cohesive energies of 22 transition metals missed by 0.4 eV per atom on average, and a compound carries its elements' errors in proportion.", "The states at the Fermi level are averaged over about 0.1 eV.", "The formation energy is relative to fcc Ca, fcc Au, hcp Zn and grey Sn.", "Our list of phases has no other structure of this formula, so none was compared.", "r²SCAN puts grey tin, the reference for Sn, about 0.1 eV per atom too far below white tin, the metal (against the real difference in Mehl et al., arXiv:2010.07168). So a metal's formation energy can be about 0.1 eV too high for each Sn atom, as our fit to measured intermetallics also finds, with a wide scatter. That changes its energy above the hull only where elemental Sn is a competing phase."], "values": {"formation_energy_eV_per_atom": -0.448, "energy_above_hull_meV_per_atom": 59, "cohesive_energy_eV_per_atom": 2.79, "band_gap_eV": 0.0, "states_at_fermi_level_per_eV_per_atom": 0.38, "unenhanced_sommerfeld_coefficient_mJ_per_K2_per_mol_of_atoms": 0.89, "density_g_per_cm3": 7.53, "volume_Å3_per_atom": 21.45, "magnetic_order": "none", "formation_energy_with_spin_orbit_eV_per_atom": -0.459, "band_gap_with_spin_orbit_eV": 0.0, "states_at_fermi_level_with_spin_orbit_per_eV_per_atom": 0.38, "dimensions_of_bonding": 3, "is_polar": true, "nearest_neighbours_Å": {"Au–Zn": 2.61, "Au–Sn": 2.69, "Ca–Au": 3.28}, "neighbours": {"Ca": "4 Au at 3.28 Å, 4 Sn at 3.37 Å and 8 Zn (4 at 3.46 and 4 at 3.77 Å)", "Au": "4 Zn at 2.61 Å, 1 Sn at 2.69 Å and 4 Ca at 3.28 Å", "Zn": "2 Au at 2.61 Å, 2 Sn at 2.70 Å, 4 Zn at 3.04 Å and 4 Ca (2 at 3.46 and 2 at 3.77 Å)", "Sn": "1 Au at 2.69 Å, 4 Zn at 2.70 Å and 4 Ca at 3.37 Å"}, "lowest_mixture_of_other_formulas": [{"formula": "CaAuSn", "space_group": "Pnma", "share_of_atoms": 0.524, "formation_energy_eV_per_atom": -0.802, "structure_is_from": "the Materials Project"}, {"formula": "Ca4Zn51", "space_group": "R-3", "share_of_atoms": 0.349, "formation_energy_eV_per_atom": -0.196, "structure_is_from": "the Materials Project"}, {"formula": "AuZn3", "space_group": "Pm-3n", "share_of_atoms": 0.102, "formation_energy_eV_per_atom": -0.18, "structure_is_from": "the Materials Project"}, {"formula": "Sn", "share_of_atoms": 0.025}], "energy_above_that_mixture_meV_per_atom": 59}, "structure": {"cell": {"a": 4.303, "c": 11.588}, "sites": [["Ca", "2a", 0, 0, 0], ["Au", "2a", 0, 0, 0.3936], ["Zn", "4b", 0, 0.5, 0.2666], ["Sn", "2a", 0, 0, 0.6259]], "relaxed_in": "r²SCAN", "before_relaxation": {"source": "a guess, made by putting other elements into a known structure and scaling its cell", "space_group": "I4mm", "cell": {"a": 4.329, "c": 11.196}, "sites": [["Ca", "2a", 0, 0, 0], ["Au", "2a", 0, 0, 0.3836], ["Zn", "4b", 0, 0.5, 0.2441], ["Sn", "2a", 0, 0, 0.6169]]}}, "notes_on_the_results": {"notes": ["DFT reaches this structure both by itself and after a learned potential has taken the relaxation's first steps. No distortion of lower symmetry was looked for, except any that an order of spins or orbitals brings, so the crystal may be unstable against one.", "No lower state came from starting with parallel spins."]}, "run_times": {"relaxation_and_ground_state": ["The learned potential PET-MAD, first guess at the structure, which DFT may not use (5 atoms): 13 s on 4 vCPUs (Intel Xeon).", "Our DFT code, r²SCAN single point, 6 runs (5 atoms): from 4 s (288 k-points, light settings) to 7 s (288 k-points, spin-polarised, light settings) on 4 vCPUs (AMD EPYC), summing to 36 s.", "Our DFT code, r²SCAN relaxation, 3 runs (5 atoms): from 9 s (147 k-points, 5 steps) to 18 s (864 k-points, 5 steps) on 4 vCPUs (AMD EPYC), summing to 43 s.", "Our DFT code, r²SCAN single point with band energies (5 atoms, 400 k-points, bands at 184 k-points): 12 s on 4 vCPUs (AMD EPYC).", "Our DFT code, r²SCAN single point with density of states (5 atoms, 243 k-points, 1,944-point k-mesh for the density of states): 11 s on 4 vCPUs (AMD EPYC).", "Our DFT code, r²SCAN+SOC single point with density of states (5 atoms, 243 k-points, 1,944-point k-mesh for the density of states): 10 s on 16 vCPUs (AMD EPYC).", "Together these used 10 vCPU-minutes."]}}